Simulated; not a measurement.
{"formula": "Sr2SiS4", "space_group": "Ama2", "property": "band gap", "method": {"name": "HSE06, without phonons or spin–orbit coupling, but for the values that name the coupling", "program": "dft", "known_error": "In our tests on crystals other than halides to which it gave 4 to 6 eV, HSE06 missed 14 measured band gaps by 0.4 eV on average, nearly always too narrow, and 28 edges of absorption by as much, either way."}, "notes": ["Coordinates of k are in the reciprocal axes of the conventional cell."], "caution": "The crystal's structure or ground state is in some doubt; see the notes after the results.", "values": {"band_gap_eV": 4.41, "gap_type": "indirect, but nearly direct", "valence_top_at": "zone-boundary point k = (0, 1, 0)", "conduction_bottom_at": "zone-boundary point k = (0, 0.5, 0.5)", "least_direct_gap_eV": 4.43, "least_direct_gap_at": "zone-boundary point k = (0, 1, 0)", "band_gap_with_spin_orbit_eV": 4.41}, "measured": ["Measured on Sr2SiS4 (monoclinic P21/m): band gap 4.35 eV (powder, diffuse reflectance).", "Measured on Sr2SiS4 (P21/m): optical gap 4.35 eV (roughly, the onset of absorption, at an unstated temperature, by diffuse reflectance, on a powder)."], "structure": {"cell": {"a": 9.711, "b": 10.107, "c": 7.089}, "sites": [["Sr", "4a", 0, 0, 0], ["Sr", "4b", 0.25, 0.1861, 0.447], ["Si", "4b", 0.25, 0.2749, 0.9617], ["S", "4b", 0.25, 0.0878, 0.8215], ["S", "4b", 0.25, 0.4232, 0.745], ["S", "8c", 0.0697, 0.2848, 0.1326]], "relaxed_in": "r²SCAN+rVV10", "starting_structure": "a guess, made by putting other elements into another crystal's structure, and relaxing or resizing it with learned potentials"}, "ground_state": {"method": "r²SCAN+rVV10", "program": "dft", "energy_above_hull_meV_per_atom": 26, "band_gap_eV": 3.75, "magnetic_order": "none"}, "notes_on_the_results": {"notes": ["Spin–orbit coupling doesn't change the gap in r²SCAN on this structure, and so is taken not to change HSE06's.", "The remaining notes are on the crystal's structure and ground state.", "The crystal lies 26 meV per atom above another structure of this formula, one from the Materials Project in space group P2_1/m."]}, "run_times": {"this_property": ["HSE06 single point with band energies (14 atoms, 18 k-points, bands at 8 k-points): 14 s on 16 vCPUs (AMD EPYC).", "r²SCAN single point, 2 runs (14 atoms): 13 s (32 k-points) and 33 s (108 k-points) on 4 vCPUs (Intel Xeon).", "r²SCAN single point with band energies (14 atoms, 32 k-points, bands at 54 k-points): 7 s on 16 vCPUs (AMD EPYC).", "r²SCAN single point with band energies (14 atoms, 32 k-points, bands at 31 k-points): 26 s on 4 vCPUs (Intel Xeon).", "r²SCAN+SOC single point with band energies (14 atoms, 32 k-points, with a search for the band edges over many further k-points): 72 s on 16 vCPUs (Intel Xeon).", "Together these used 30 vCPU-minutes.", "Of these, the runs added for a study of the band edges with spin–orbit coupling (methods run: r²SCAN, r²SCAN+SOC) used 26 vCPU-minutes.", "A calculation may also rest on runs that weren't added for it."]}}